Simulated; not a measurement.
{"formula": "Cs2NiU3O12", "space_group": "R-3m", "property": "band gap", "method": {"name": "HSE06, without phonons or spin–orbit coupling, but for the values that name the coupling", "program": "dft", "known_error": "In our three tests on gaps that end in an empty f level, HSE06 without spin–orbit coupling lay 0 to 1.1 eV above the measured optical gap."}, "notes": ["If this gap lies between the filled and the empty d levels of Ni, HSE06 may overstate it, since in pyrite it sets such levels over 1 eV farther apart than GW does (Zhang and Jiang, 2021, Front. Chem. 9, 747972).", "HSE06's band edges were sought on its k-mesh, at points where the ground state's bands lie at or near their edges, and where its own levels pointed to a narrower gap. So a place that symmetry doesn't fix is usually taken from those bands, and is only rough.", "The change that spin–orbit coupling makes to the gap is from HSE06 made self-consistent with it.", "Coordinates of k are in the reciprocal axes of the conventional cell."], "values": {"band_gap_eV": 2.29, "gap_type": "indirect", "valence_top_at": "Γ", "conduction_bottom_at": "zone-boundary point k = (0.5, 0, 0.5)", "least_direct_gap_eV": 2.38, "least_direct_gap_at": "near k = (0.33, 0, 0)", "band_gap_with_spin_orbit_eV": 2.04, "conduction_bottom_with_spin_orbit_at": "zone-boundary point k = (0, 0, 1.5)", "least_direct_gap_with_spin_orbit_eV": 2.19}, "structure": {"cell": {"a": 7.832, "c": 17.339}, "sites": [["Cs", "6c", 0, 0, 0.3718], ["Ni", "3a", 0, 0, 0], ["U", "9d", 0.5, 0, 0.5], ["O", "18h", 0.1131, 0.8869, 0.9395], ["O", "18h", 0.1273, 0.8727, 0.1996]], "relaxed_in": "r²SCAN+U (U = 2.4 eV on Ni and 1 eV on uranium)", "starting_structure": "a calculated one from the Alexandria database"}, "ground_state": {"method": "r²SCAN+U", "program": "dft", "energy_above_hull_meV_per_atom": 67, "band_gap_eV": 1.32, "band_gap_with_spin_orbit_eV": 1.1, "magnetic_order": "none"}, "run_times": {"this_property": ["HSE06 single point with band energies, 2 runs (18 atoms): 1.7 min (3×3×3 k-mesh, bands at 4 k-points) and 3.5 min (4×4×4 k-mesh, bands at 1 k-point) on 16 vCPUs (Intel Xeon).", "r²SCAN single point, 2 runs (18 atoms): 13 s (3×3×3 k-mesh) and 25 s (5×5×5 k-mesh) on 4 vCPUs (Intel Xeon).", "r²SCAN single point with band energies, 2 runs (18 atoms, 3×3×3 k-mesh): 9 s (bands at 42 k-points) and 10 s (bands at 50 k-points) on 16 vCPUs (Intel Xeon).", "r²SCAN+SOC single point with band energies (18 atoms, 3×3×3 k-mesh, with a search for the band edges over many further k-points): 24 s on 16 vCPUs (Intel Xeon).", "HSE06+SOC single point with band energies (18 atoms, 3×3×3 k-mesh, bands at 3 k-points): 5.3 min on 32 vCPUs (Intel Xeon).", "Together these used 4.5 vCPU-hours."]}}